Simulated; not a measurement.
{"material": "amorphous Ta₀.₇La₀.₃O₂.₂ on monolayer WSe₂", "family": "amorphous insulators on monolayer channels", "design": {"channel": "WSe2", "host": "Ta", "guest": "La", "share": 0.3, "nitrogen": 0}, "what": "one periodic stack of amorphous Ta₀.₇La₀.₃O₂.₂ and monolayer WSe₂, with two interfaces", "formula": "La11Ta25W12H8O83Se24", "method": "A stack is periodic, with one perfect trigonal prismatic sheet of 12 formula units between the two faces of a film of the insulator. The film was melted and quenched alone by the learned potential PET-MAD, with every mass set to 25 u, and four hydrogens on each face, which extra anions balance (two H₂O in an oxide). Restraints kept it within 21 Å, the anions apart, and each hydrogen on an anion near its face. That potential, with D3's dispersion, laid the sheet on the film and set the stack's height. Then r²SCAN+rVV10 relaxed its atoms for up to about eight steps at Γ, and r²SCAN at one other k-point lined up the sheet and the film's middle by the potentials at their atoms. The insulator's edges are medians over 6 cells of the glass alone, which PET-MAD quenched and r²SCAN relaxed. They are from PBE0 with 1/ε∞ of exact exchange, in one snapshot of PET-MAD's zero-point and 300 K vibrations. The sheet is cut from the 2H crystal, as r²SCAN+rVV10 relaxes that. Its edges are the free sheet's in HSE06, each moved as spin–orbit coupling moves r²SCAN's. The code is our DFT code, but for the crystal, the spin–orbit shifts and the glass's ε∞, which are VASP's.", "check_against_measurements": {"summary": "This method failed its check, against 20 barriers for holes by photoemission on MoS₂ and WS₂ of one or more layers. A change of insulator was 1.31 eV off (root mean square), where 0.5 was allowed and predicting no change gives 1.28. The values were 1.0 eV off, and the worst, one each of TiO₂ and ZnO, 2.5 eV. Three changes of channel on silica were 0.95 eV off, against 0.57. Six conduction edges by internal photoemission were from 0.4 eV too low to 1.4 eV too high. These figures are from before hydrogen was tethered to the anions in the melt. The channel's gap, which the barrier for electrons subtracts, is unchecked, as are the density, the permittivity and the bonds.", "properties": {}}, "caveats": ["The barriers rest on the dipoles of the film's faces, which the potential and the assumed amount of hydrogen set, and the standard errors leave that out. The potential feels no long-range field, and nothing keeps a film unpolarised. So a stack's barriers are for the film's middle, between faces whose own can differ by 2 eV. An insulator that is grown on a sheet may meet it quite differently, and its screening of the sheet's gap isn't included.", "A stack has a gap if r²SCAN gives it over 0.3 eV at its one k-point. The others are averaged in, and the mean is unsound if they are the majority.", "By our own rule, a cell is partly crystallised if its cations' strongest Bragg peak is over half a perfect crystal's. Glassy ones have 0.15 to 0.4 of it, and some lie between.", "The hybrid's gaps of these glasses can miss those of real films by about 2 eV either way. Silica's is 9.9 eV against a measured 8.9 (Afanas'ev and Stesmans, 2000).", "The quick quench leaves defects in some films, such as molecules of water, or silicon with under four anions."], "this_stack": {"electron_barrier_ev": 0.967, "hole_barrier_ev": 2.997, "r2scan_gap_at_one_k_point_ev": 2.259}, "mean_of_all_stacks": {"electron_barrier_ev": 1.087, "hole_barrier_ev": 2.877, "percent_with_a_gap": 100.0}, "partly_crystallised": false, "strongest_bragg_peak_of_the_cations": 0.204, "closest_pair_across_without_hydrogen": {"atoms": "Se–O", "angstrom": 2.86}, "hydrogens_on_no_anion": 0, "oxygens_with_two_or_more_hydrogens": 1, "quench_ps": 14.4, "structure_from_learned_potential": {"lattice_angstrom": [[11.424, 0.0, 0.0], [-5.712, 9.894, 0.0], [0.0, 0.0, 25.591]], "sites_fractional": [["W", 0.1662, 0.6653, 0.0618], ["Se", 0.8328, 0.3321, 0.9974], ["Se", 0.832, 0.3323, 0.127], ["W", 0.3325, 0.999, 0.0623], ["Se", 0.9991, 0.6658, 0.9974], ["Se", 0.9992, 0.6654, 0.1266], ["W", 0.1631, 0.164, 0.0642], ["Se", 0.832, 0.8317, 0.9976], ["Se", 0.8323, 0.8322, 0.1278], ["W", 0.3315, 0.4987, 0.0635], ["Se", 0.9991, 0.1649, 0.998], ["Se", 0.9966, 0.1651, 0.1285], ["W", 0.5, 0.8317, 0.0617], ["Se", 0.1661, 0.498, 0.9975], ["Se", 0.1647, 0.4995, 0.1277], ["W", 0.4985, 0.332, 0.0633], ["Se", 0.1653, 0.9997, 0.9981], ["Se", 0.1659, 0.9974, 0.1281], ["W", 0.666, 0.6654, 0.0629], ["Se", 0.3285, 0.3298, 0.0002], ["Se", 0.3319, 0.3321, 0.1286], ["W", 0.8322, 0.9985, 0.0627], ["Se", 0.4985, 0.663, 0.9977], ["Se", 0.4994, 0.6662, 0.1277], ["W", 0.666, 0.1654, 0.0624], ["Se", 0.3329, 0.8327, 0.9968], ["Se", 0.3343, 0.8324, 0.126], ["W", 0.8324, 0.4987, 0.0624], ["Se", 0.4991, 0.1667, 0.9979], ["Se", 0.4994, 0.1651, 0.1275], ["W", 0.9988, 0.8327, 0.0627], ["Se", 0.6652, 0.4981, 0.9982], ["Se", 0.666, 0.4987, 0.1278], ["W", 0.9988, 0.3319, 0.0627], ["Se", 0.6667, 0.9992, 0.9971], ["Se", 0.665, 0.9984, 0.1273], ["Ta", 0.6272, 0.3094, 0.4178], ["Ta", 0.0288, 0.9016, 0.3649], ["O", 0.1979, 0.0402, 0.6469], ["O", 0.6193, 0.3124, 0.7354], ["O", 0.8474, 0.6388, 0.8121], ["La", 0.2361, 0.2799, 0.678], ["O", 0.254, 0.3498, 0.3863], ["O", 0.4649, 0.1563, 0.4162], ["Ta", 0.9481, 0.8214, 0.5462], ["Ta", 0.4209, 0.4749, 0.4261], ["Ta", 0.484, 0.7227, 0.5038], ["O", 0.0855, 0.8731, 0.3027], ["Ta", 0.1296, 0.4139, 0.3727], ["Ta", 0.2902, 0.0681, 0.5779], ["O", 0.4532, 0.5993, 0.3691], ["O", 0.2978, 0.9252, 0.7149], ["O", 0.445, 0.1027, 0.6307], ["O", 0.1819, 0.7652, 0.2333], ["O", 0.9791, 0.5555, 0.7273], ["Ta", 0.3079, 0.6032, 0.6937], ["O", 0.9528, 0.4114, 0.4975], ["O", 0.2522, 0.7162, 0.6548], ["Ta", 0.5046, 0.3518, 0.5424], ["Ta", 0.9158, 0.1175, 0.5899], ["O", 0.9284, 0.0003, 0.8218], ["O", 0.4477, 0.5469, 0.7293], ["O", 0.9021, 0.8668, 0.4828], ["O", 0.0168, 0.2879, 0.4266], ["O", 0.4718, 0.3703, 0.9053], ["O", 0.7965, 0.0831, 0.7565], ["La", 0.3373, 0.9395, 0.4464], ["O", 0.8963, 0.47, 0.2843], ["O", 0.0062, 0.3337, 0.3202], ["O", 0.9376, 0.9674, 0.5851], ["La", 0.8953, 0.5776, 0.6447], ["O", 0.4614, 0.3301, 0.6758], ["O", 0.339, 0.6682, 0.5558], ["O", 0.7319, 0.2079, 0.239], ["O", 0.5767, 0.0638, 0.692], ["O", 0.3092, 0.2456, 0.5819], ["O", 0.0608, 0.7609, 0.5902], ["O", 0.9178, 0.4107, 0.817], ["Ta", 0.8181, 0.2905, 0.3029], ["O", 0.607, 0.8333, 0.7659], ["O", 0.4604, 0.7819, 0.2688], ["O", 0.322, 0.5421, 0.4695], ["O", 0.0028, 0.736, 0.3959], ["O", 0.0808, 0.2703, 0.7893], ["Ta", 0.6878, 0.9643, 0.7055], ["O", 0.6904, 0.2839, 0.3494], ["La", 0.8061, 0.7879, 0.7697], ["O", 0.0252, 0.2066, 0.521], ["O", 0.6157, 0.3624, 0.6005], ["O", 0.6222, 0.6773, 0.8353], ["La", 0.7665, 0.6586, 0.4336], ["O", 0.7186, 0.2235, 0.4525], ["Ta", 0.4033, 0.9198, 0.6574], ["O", 0.0694, 0.2602, 0.6204], ["O", 0.0718, 0.5266, 0.5912], ["O", 0.8243, 0.8239, 0.3648], ["O", 0.1354, 0.7117, 0.8298], ["Ta", 0.6023, 0.2552, 0.6662], ["La", 0.1301, 0.1493, 0.4518], ["O", 0.6289, 0.3957, 0.4885], ["O", 0.5694, 0.6433, 0.4611], ["O", 0.2152, 0.1814, 0.8641], ["O", 0.979, 0.7885, 0.7019], ["O", 0.5539, 0.4295, 0.8083], ["O", 0.0909, 0.5461, 0.4036], ["Ta", 0.5454, 0.4442, 0.735], ["O", 0.1574, 0.4465, 0.709], ["O", 0.8055, 0.0845, 0.6492], ["O", 0.3466, 0.5111, 0.836], ["La", 0.923, 0.3132, 0.7377], ["O", 0.7534, 0.8494, 0.686], ["O", 0.6064, 0.8663, 0.3642], ["O", 0.327, 0.8136, 0.3681], ["O", 0.9129, 0.6531, 0.5023], ["O", 0.7883, 0.137, 0.5458], ["O", 0.4895, 0.5057, 0.5549], ["O", 0.8099, 0.0448, 0.441], ["O", 0.2411, 0.5703, 0.3262], ["O", 0.0018, 0.0614, 0.3698], ["O", 0.6174, 0.8009, 0.5533], ["O", 0.3539, 0.3277, 0.4793], ["Ta", 0.7985, 0.9854, 0.3727], ["O", 0.3487, 0.5202, 0.6373], ["Ta", 0.1162, 0.136, 0.8005], ["Ta", 0.1316, 0.9467, 0.7125], ["O", 0.3278, 0.8998, 0.5862], ["O", 0.4811, 0.8592, 0.4692], ["Ta", 0.9858, 0.5643, 0.461], ["O", 0.1478, 0.9619, 0.7872], ["O", 0.4454, 0.8051, 0.8556], ["O", 0.7014, 0.5792, 0.7042], ["O", 0.1501, 0.9738, 0.529], ["O", 0.5625, 0.4401, 0.4001], ["O", 0.4362, 0.1313, 0.8438], ["O", 0.796, 0.1072, 0.3261], ["O", 0.0688, 0.0746, 0.723], ["Ta", 0.187, 0.699, 0.5704], ["La", 0.0833, 0.6595, 0.3215], ["La", 0.607, 0.6735, 0.6246], ["O", 0.4276, 0.1482, 0.5274], ["O", 0.3144, 0.2512, 0.7709], ["Ta", 0.9722, 0.5856, 0.7992], ["Ta", 0.4044, 0.2706, 0.8417], ["O", 0.163, 0.7081, 0.4961], ["O", 0.8276, 0.485, 0.4195], ["La", 0.2316, 0.4216, 0.5531], ["Ta", 0.8644, 0.2147, 0.48], ["Ta", 0.466, 0.6954, 0.8105], ["O", 0.8049, 0.6922, 0.5888], ["O", 0.3391, 0.7013, 0.76], ["O", 0.5032, 0.8244, 0.666], ["O", 0.18, 0.0, 0.4088], ["La", 0.3261, 0.8991, 0.8131], ["O", 0.7879, 0.3313, 0.6594], ["Ta", 0.4272, 0.7388, 0.3412], ["H", 0.392, 0.7476, 0.2421], ["H", 0.6885, 0.1109, 0.2362], ["H", 0.1729, 0.8444, 0.2399], ["H", 0.1279, 0.7236, 0.2021], ["H", 0.6127, 0.5885, 0.8412], ["H", 0.8701, 0.0377, 0.8123], ["H", 0.4645, 0.4503, 0.9095], ["H", 0.2531, 0.4526, 0.8262]]}, "structure_after_r2scan": {"lattice_angstrom": [[11.424, 0.0, 0.0], [-5.712, 9.894, 0.0], [0.0, 0.0, 25.591]], "sites_fractional": [["W", 0.1697, 0.7349, 0.0591], ["Se", 0.8358, 0.4008, 0.9941], ["Se", 0.837, 0.4024, 0.1251], ["W", 0.3366, 0.0686, 0.0596], ["Se", 0.003, 0.7347, 0.9938], ["Se", 0.0026, 0.7349, 0.1243], ["W", 0.1689, 0.2346, 0.0598], ["Se", 0.8363, 0.901, 0.9939], ["Se", 0.8367, 0.9012, 0.1245], ["W", 0.3363, 0.569, 0.06], ["Se", 0.0031, 0.2347, 0.9941], ["Se", 0.0021, 0.2344, 0.1249], ["W", 0.5032, 0.9009, 0.0591], ["Se", 0.1698, 0.568, 0.9941], ["Se", 0.1687, 0.5675, 0.1246], ["W", 0.5029, 0.4011, 0.0598], ["Se", 0.1704, 0.069, 0.9941], ["Se", 0.1694, 0.0679, 0.1248], ["W", 0.6697, 0.7345, 0.0594], ["Se", 0.3352, 0.4023, 0.9954], ["Se", 0.3361, 0.4014, 0.1251], ["W", 0.8367, 0.0678, 0.0593], ["Se", 0.5028, 0.7341, 0.9941], ["Se", 0.5035, 0.7353, 0.125], ["W", 0.6706, 0.2347, 0.0602], ["Se", 0.3365, 0.9021, 0.9939], ["Se", 0.3374, 0.9025, 0.1242], ["W", 0.8362, 0.5677, 0.0592], ["Se", 0.5046, 0.2342, 0.9954], ["Se", 0.5034, 0.2348, 0.1253], ["W", 0.0034, 0.9018, 0.0592], ["Se", 0.6686, 0.5671, 0.994], ["Se", 0.67, 0.568, 0.1247], ["W", 0.0023, 0.4011, 0.0594], ["Se", 0.6701, 0.0683, 0.9942], ["Se", 0.6694, 0.0663, 0.1244], ["Ta", 0.6289, 0.2925, 0.4174], ["Ta", 0.034, 0.8853, 0.3648], ["O", 0.1938, 0.021, 0.6493], ["O", 0.6386, 0.3069, 0.7332], ["O", 0.8296, 0.6037, 0.8075], ["La", 0.2329, 0.2592, 0.6824], ["O", 0.2564, 0.3333, 0.3877], ["O", 0.4664, 0.1385, 0.4169], ["Ta", 0.9459, 0.803, 0.5467], ["Ta", 0.4217, 0.4569, 0.4278], ["Ta", 0.4851, 0.7042, 0.5059], ["O", 0.0949, 0.8558, 0.3036], ["Ta", 0.1327, 0.3987, 0.3743], ["Ta", 0.2869, 0.0513, 0.5811], ["O", 0.4568, 0.5841, 0.3718], ["O", 0.2932, 0.9038, 0.7174], ["O", 0.4407, 0.0823, 0.6322], ["O", 0.225, 0.7518, 0.2357], ["O", 0.9726, 0.5283, 0.7264], ["Ta", 0.3031, 0.5815, 0.6947], ["O", 0.9507, 0.3969, 0.4975], ["O", 0.2486, 0.6951, 0.6557], ["Ta", 0.5015, 0.333, 0.5425], ["Ta", 0.9136, 0.0989, 0.5915], ["O", 0.9147, 0.9746, 0.8263], ["O", 0.4433, 0.5204, 0.73], ["O", 0.904, 0.852, 0.4828], ["O", 0.0202, 0.2742, 0.4284], ["O", 0.4574, 0.3481, 0.9041], ["O", 0.7861, 0.0587, 0.7584], ["La", 0.3396, 0.9257, 0.4507], ["O", 0.9016, 0.4595, 0.2884], ["O", 0.011, 0.3205, 0.3212], ["O", 0.935, 0.9485, 0.5857], ["La", 0.8883, 0.556, 0.6441], ["O", 0.4574, 0.3025, 0.6805], ["O", 0.3382, 0.6506, 0.5568], ["O", 0.7529, 0.209, 0.236], ["O", 0.5744, 0.045, 0.6923], ["O", 0.3089, 0.2298, 0.5845], ["O", 0.0538, 0.736, 0.5902], ["O", 0.9018, 0.3779, 0.8147], ["Ta", 0.8231, 0.2779, 0.3031], ["O", 0.6028, 0.8066, 0.7659], ["O", 0.4599, 0.7635, 0.2713], ["O", 0.3217, 0.5228, 0.4709], ["O", 0.0053, 0.7182, 0.3966], ["O", 0.07, 0.2448, 0.7892], ["Ta", 0.6825, 0.9414, 0.7064], ["O", 0.6902, 0.266, 0.3488], ["La", 0.8057, 0.7694, 0.7698], ["O", 0.0254, 0.1903, 0.5227], ["O", 0.6106, 0.3451, 0.6019], ["O", 0.6179, 0.6488, 0.8344], ["La", 0.7671, 0.6436, 0.4321], ["O", 0.7202, 0.2082, 0.4527], ["Ta", 0.3977, 0.9003, 0.6598], ["O", 0.0669, 0.239, 0.6229], ["O", 0.0726, 0.5042, 0.5922], ["O", 0.8311, 0.8096, 0.3647], ["O", 0.1193, 0.6769, 0.8301], ["Ta", 0.604, 0.235, 0.6658], ["La", 0.1264, 0.1304, 0.4528], ["O", 0.6262, 0.3743, 0.4892], ["O", 0.5708, 0.6242, 0.4634], ["O", 0.2023, 0.1582, 0.8656], ["O", 0.976, 0.7654, 0.702], ["O", 0.5412, 0.3949, 0.8079], ["O", 0.0906, 0.5291, 0.4045], ["Ta", 0.5487, 0.4258, 0.7356], ["O", 0.1531, 0.4237, 0.7097], ["O", 0.8028, 0.0644, 0.6512], ["O", 0.3398, 0.4875, 0.8362], ["La", 0.9139, 0.2858, 0.735], ["O", 0.7525, 0.8305, 0.6863], ["O", 0.6138, 0.8503, 0.3662], ["O", 0.3322, 0.7986, 0.3717], ["O", 0.9094, 0.6362, 0.5023], ["O", 0.7888, 0.1227, 0.547], ["O", 0.4884, 0.489, 0.5552], ["O", 0.8165, 0.0322, 0.4412], ["O", 0.2465, 0.557, 0.3288], ["O", 0.0076, 0.0463, 0.3696], ["O", 0.6171, 0.7852, 0.5555], ["O", 0.3531, 0.3076, 0.4811], ["Ta", 0.8047, 0.9731, 0.3728], ["O", 0.3464, 0.4994, 0.6387], ["Ta", 0.1004, 0.1083, 0.8029], ["Ta", 0.1257, 0.9243, 0.7151], ["O", 0.3198, 0.8789, 0.5889], ["O", 0.4812, 0.8398, 0.4707], ["Ta", 0.9856, 0.5507, 0.4608], ["O", 0.1301, 0.9306, 0.7899], ["O", 0.4417, 0.7808, 0.8561], ["O", 0.6994, 0.5643, 0.7022], ["O", 0.1481, 0.9545, 0.5316], ["O", 0.5627, 0.422, 0.4005], ["O", 0.4196, 0.0979, 0.8466], ["O", 0.801, 0.0948, 0.3266], ["O", 0.0573, 0.048, 0.7252], ["Ta", 0.1846, 0.6779, 0.5722], ["La", 0.0922, 0.6455, 0.3222], ["La", 0.604, 0.653, 0.6266], ["O", 0.4253, 0.1285, 0.5298], ["O", 0.298, 0.2129, 0.7728], ["Ta", 0.9576, 0.5531, 0.798], ["Ta", 0.39, 0.2388, 0.8427], ["O", 0.1603, 0.6889, 0.4978], ["O", 0.826, 0.4687, 0.4195], ["La", 0.2304, 0.4016, 0.555], ["Ta", 0.8661, 0.201, 0.4815], ["Ta", 0.4628, 0.6706, 0.8113], ["O", 0.801, 0.6742, 0.5887], ["O", 0.3346, 0.6765, 0.7613], ["O", 0.4981, 0.8041, 0.6686], ["O", 0.1801, 0.981, 0.4114], ["La", 0.3118, 0.8664, 0.8177], ["O", 0.7871, 0.3069, 0.6546], ["Ta", 0.4321, 0.7249, 0.3437], ["H", 0.3868, 0.7574, 0.2489], ["H", 0.7128, 0.1144, 0.2277], ["H", 0.2098, 0.8281, 0.2324], ["H", 0.1895, 0.7018, 0.2032], ["H", 0.6096, 0.5608, 0.8404], ["H", 0.8555, 0.0121, 0.8193], ["H", 0.4512, 0.4294, 0.9041], ["H", 0.2451, 0.429, 0.8282]]}, "definitions": "The barrier for holes is the channel's valence edge less the insulator's, and that for electrons is the insulator's conduction edge less the channel's. By our own rule, the glass's valence edge passes over one filled level for every 20 anions, which in oxides usually puts it 0.2 to 0.7 eV under the highest, and with nitrogen can put it further. Its conduction edge passes over up to as many empty levels that are spread over fewer than ten atoms.", "run_times": ["r²SCAN and HSE06 on the channel in our DFT code, 2 runs (3 to 12 atoms): 24 to 45 s each on 16 vCPUs (AMD EPYC, Intel Xeon).", "melt, quench and vibrations of the glass with PET-MAD, 6 runs (96 atoms): 793 to 2,011 s each on 4 vCPUs (AMD EPYC, Intel Xeon).", "r²SCAN relaxation of the glass in our DFT code, 6 runs (96 atoms): 142 to 574 s each on 16 vCPUs (AMD EPYC, Intel Xeon).", "levels of the glass in our DFT code, once with HSE06 and twice with dielectric-dependent PBE0, 6 runs (96 atoms): 222 to 411 s each on 16 vCPUs (AMD EPYC, Intel Xeon).", "melt and quench of the film with PET-MAD, 16 runs (127 atoms): 1,519 to 6,025 s each on 4 vCPUs (AMD EPYC).", "relaxation of the sheet on the film with PET-MAD and D3, 16 runs (163 atoms): 320 to 909 s each on 4 vCPUs (AMD EPYC).", "r²SCAN+rVV10 relaxation of the stack in our DFT code, 16 runs (163 atoms): 74 to 170 s each on 16 vCPUs (AMD EPYC, Intel Xeon)."]}